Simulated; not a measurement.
{"film": "amorphous In–Ga–Zn oxide (In:Ga:Zn = 1:4:1)", "defect": "an oxygen vacancy", "method": "Plane-wave PAW DFT in VASP 6.6.1, with the potentials In_d, Ga_d_GW, Zn, O and H, at 450 eV, in a periodic amorphous cell of about 72 metal atoms, made self-consistent at the one k-point (¼, ¼, ¼). Each run begins with a rough one in PBEsol, which in a charged cell gives a BRMIX warning, as it starts from neutral atoms. Every run is a single point at a structure that r²SCAN relaxed in our DFT code, in a cell that a learned potential had quenched. A defect's structure is a minimum from a search about one site. It needn't be the lowest there, nor its charge the stable one. The cell has one defect for about 100 O, and a uniform background cancels any charge. Its O are matched to the perfect film's by the least movement, which also names any vacant site, and a distance from the defect is from the nearest of that site and its H. The O K edge is the absorption of X-rays by one O's 1s electron, in the dipole approximation, as the mean of three polarisations. The cell is made self-consistent, without spin, with a whole 1s electron or half of one taken from that O and from the cell, in the meta-GGA r²SCAN or LAK. With that density held, the empty levels are found at four special k-points. A line's energy is its level, plus the cost in total energy of the whole hole in the same functional, plus one constant for each method, which puts crystalline ZnO's highest peak at 537.6 eV, the median of seven published spectra, which span 1.1 eV. Lines are Gaussians, 1 eV wide at half height, and there are no vibrations or excitations of a second electron. Everything is for 528 to 548 eV. The edge is where the cross-section first reaches 0.25 Mb, the mean energy is weighted by it, and a peak is a maximum that stands out by 3% of the highest. An initial-state shift is the depth of r²SCAN's 1s level with no hole, less the mean in the perfect cell. For that, the levels of the half of the atoms that lie furthest from the defect are aligned with the perfect cell's. The O is the hydroxyl's, or at a vacancy the one within 4 Å whose level the vacancy changes most, up or down. It's compared with the O at the same site of the perfect film. A film's spectrum would be the mean over all its O. The initial-state shifts aren't corrected for the charged defect's periodic images or background. In, Ga and Zn count as bonded to O within 2.65, 2.35 and 2.5 Å, and to H within 2.45, 2.2 and 2.25, and H to O within 1.3.", "film's_making": "The film is modelled by 8 cubic, periodic and stoichiometric cells of 174 atoms, with no surface and no hydrogen of their own. A learned potential cooled each from a melt, at 10 K/ps from 1,900 to 700 K, at no pressure. r²SCAN relaxed the cells to zero pressure, though a cube keeps a shear stress of about 1 GPa, and aged them: it put a vacancy (neutral, and +2) or a proton at each O, or a hydride beside each metal atom, relaxed, undid that and relaxed again, and kept any form that was over 0.04 eV lower with no O–O or metal–metal bond. A wider search can still find lower ones. A sputtered or ALD film isn't made so, and its structure may differ.", "known_errors": "At three sites in r²SCAN with a whole hole, a 3×3×3 mesh in place of the four k-points changed the cross-section by 1% on average, and moved the edge and peaks by at most 0.1 eV, though a faint peak can come or go. No larger cell was tried, and no second code has repeated a spectrum.", "lab_check": "Six measured peaks of crystalline β-Ga₂O₃, In₂O₃ and Mg(OH)₂ were compared with our nearest ones. On the scale that we had fixed beforehand, from the highest peaks of ZnO and MgO, r²SCAN's with a whole hole were 1.0 eV off on average, or 30% of the peaks' spacing, which misses our bar of 15%. That matched different peaks of MgO, so after seeing the spectra we set the scale here on ZnO alone. On it the miss is 0.5 eV (15%) with a whole hole in either functional, which is no fresh test. Half a hole does as well on the oxides, but gives no separate first peak in the hydroxide. The heights weren't checked, and we found no measured spectrum of a film like these or of a defect.", "series": "O K edges: oxygen vacancies in amorphous In–Ga–Zn oxide (In:Ga:Zn = 1:4:1)", "cell": {"name": "cell 3, site 107", "atoms_with_no_defect": "In12 Ga48 Zn12 O102", "side_Å": 12.95, "film's_density_g/cm³": 5.53}, "charge": "+2", "metals_about_the_vacant_site_in_the_perfect_film": "Ga3", "atoms_within_4_Å_of_the_defect_or_described_below,_by_their_numbers_in_this_cell,_xyz_in_Å": "the vacant site: 0.00 0.00 0.00; O 129: -0.77 -1.12 0.89; Ga 40: -1.61 -0.31 -0.55; O 171: -0.33 -0.35 -1.94; Ga 55: 0.44 -0.38 2.21; Ga 23: 1.38 0.29 -1.84; O 112: 2.26 -0.53 -0.41; O 170: -2.56 1.05 0.45; O 74: 1.10 2.08 -1.91; O 78: -0.54 1.04 2.86; O 135: 2.16 0.11 2.43; Ga 45: 2.34 -2.40 -0.28; O 91: 0.25 3.34 0.46; O 108: 0.91 -3.05 -1.17; O 89: -2.83 -1.09 -1.65; Ga 37: -1.20 -2.61 2.16; In 11: -0.60 3.17 -1.61; O 103: 0.29 -2.01 3.07; Ga 50: 3.78 0.45 0.08; In 4: -1.84 2.51 2.22; O 121: -2.36 2.24 -2.08; In 8: -1.54 -1.62 -3.26; Ga 52: 2.11 3.31 0.73", "O": "atom 170", "is": "the most changed O within 4 Å", "neighbours_(and_how_many_O_each_metal_has)": "Ga at 1.93 Å (4 O), Ga at 1.94 Å (4 O), In at 2.33 Å (5 O), In at 2.41 Å (5 O)", "from_the_defect_Å": 2.8, "in_the_perfect_film": "Ga at 1.86 Å (4 O), Ga at 1.87 Å (4 O), In at 2.18 Å (5 O)", "moved_from_there_Å": 0.52, "initial-state_shift_in_r²SCAN_eV": 1.01, "of_which_the_change_from_the_perfect_film_eV": 0.77, "absorption_in_the_perfect_film": {"cross-section_in_Mb_at_every_0.5_eV_from_528_eV": {"r²SCAN, whole hole": "0.00 0.00 0.00 0.00 0.00 0.00 0.00 0.01 0.03 0.13 0.33 0.65 1.00 1.08 1.00 1.00 1.06 1.07 1.00 0.92 0.94 0.95 0.78 0.61 0.56 0.54 0.46 0.36 0.32 0.30 0.28 0.25 0.25 0.28 0.33 0.39 0.41 0.40 0.41 0.39 0.34", "r²SCAN, half a hole": "0.00 0.00 0.00 0.00 0.00 0.00 0.01 0.03 0.08 0.17 0.32 0.55 0.73 0.77 0.82 0.95 1.11 1.17 1.12 1.09 1.19 1.26 1.12 0.94 0.90 0.82 0.64 0.52 0.45 0.40 0.35 0.32 0.32 0.34 0.38 0.42 0.44 0.48 0.49 0.45 0.38", "LAK, whole hole": "0.00 0.00 0.00 0.00 0.00 0.00 0.00 0.01 0.04 0.14 0.34 0.66 0.99 1.08 0.99 0.99 1.05 1.04 0.96 0.88 0.89 0.86 0.73 0.60 0.55 0.52 0.43 0.35 0.32 0.30 0.28 0.26 0.26 0.28 0.33 0.39 0.41 0.40 0.40 0.37 0.33"}, "peaks_in_eV_(and_Mb)": {"r²SCAN, whole hole": "534.4 (1.09), 536.3 (1.07), 538.3 (0.96), 546.0 (0.41)", "r²SCAN, half a hole": "536.4 (1.17), 538.4 (1.27), 546.9 (0.49)", "LAK, whole hole": "534.4 (1.08), 536.1 (1.05), 546.0 (0.41)"}, "edge_eV": {"r²SCAN, whole hole": 532.83, "r²SCAN, half a hole": 532.81, "LAK, whole hole": 532.8}, "mean_energy_eV": {"r²SCAN, whole hole": 538.7, "r²SCAN, half a hole": 539.14, "LAK, whole hole": 538.69}}, "absorption_with_the_defect": {"cross-section_in_Mb_at_every_0.5_eV_from_528_eV": {"r²SCAN, whole hole": "0.00 0.00 0.00 0.00 0.00 0.00 0.00 0.01 0.06 0.30 0.85 1.37 1.45 1.29 1.04 0.83 0.70 0.62 0.57 0.59 0.63 0.64 0.61 0.57 0.54 0.57 0.56 0.49 0.42 0.37 0.32 0.28 0.29 0.33 0.36 0.36 0.35 0.31 0.30 0.31 0.30", "r²SCAN, half a hole": "0.00 0.00 0.00 0.00 0.00 0.00 0.01 0.03 0.12 0.36 0.77 1.11 1.24 1.27 1.25 1.17 1.06 0.83 0.71 0.72 0.74 0.79 0.81 0.74 0.74 0.75 0.68 0.61 0.55 0.47 0.39 0.34 0.36 0.40 0.43 0.44 0.39 0.36 0.36 0.33 0.34", "LAK, whole hole": "0.00 0.00 0.00 0.00 0.00 0.00 0.00 0.01 0.08 0.38 0.95 1.36 1.36 1.22 0.99 0.79 0.67 0.59 0.54 0.57 0.59 0.58 0.58 0.56 0.55 0.56 0.52 0.45 0.40 0.37 0.32 0.29 0.29 0.33 0.35 0.36 0.34 0.30 0.29 0.31 0.30"}, "peaks_in_eV_(and_Mb)": {"r²SCAN, whole hole": "533.8 (1.46), 538.3 (0.64), 545.2 (0.37)", "r²SCAN, half a hole": "534.6 (1.27), 538.8 (0.81), 545.3 (0.45)", "LAK, whole hole": "533.7 (1.40), 538.0 (0.59), 545.4 (0.36)"}, "edge_eV": {"r²SCAN, whole hole": 532.44, "r²SCAN, half a hole": 532.31, "LAK, whole hole": 532.35}, "mean_energy_eV": {"r²SCAN, whole hole": 538.27, "r²SCAN, half a hole": 538.52, "LAK, whole hole": 538.23}}, "change_from_the_perfect_film_eV": {"edge": {"r²SCAN, whole hole": -0.4, "r²SCAN, half a hole": -0.5, "LAK, whole hole": -0.45}, "mean energy": {"r²SCAN, whole hole": -0.44, "r²SCAN, half a hole": -0.62, "LAK, whole hole": -0.46}}, "run_times": ["r²SCAN ground state, with core levels and field gradients, in VASP, 2 runs (173 to 174 atoms): 607 to 761 s each on 16 vCPUs (AMD EPYC, Intel Xeon).", "r²SCAN single point with a core hole, and its absorption at that density, in VASP, 2 runs (173 to 174 atoms): 2,087 to 2,317 s each on 16 vCPUs (AMD EPYC).", "r²SCAN single point with half a core hole, and its absorption at that density, in VASP, 2 runs (173 to 174 atoms): 2,069 to 2,080 s each on 16 vCPUs (AMD EPYC, Intel Xeon).", "LAK single point with a core hole, and its absorption at that density, in VASP, 2 runs (173 to 174 atoms): 2,537 to 3,504 s each on 16 vCPUs (AMD EPYC, Intel Xeon).", "LAK ground state, with core levels and field gradients, in VASP, 2 runs (173 to 174 atoms): 785 to 938 s each on 16 vCPUs (AMD EPYC, Intel Xeon)."]}